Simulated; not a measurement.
{"formula": "CoNi3Al4", "space_group": "P4/mmm", "property": "plasma frequency and Fermi velocity", "method": {"name": "r²SCAN", "program": "The DFT code and BoltzTraP2 26.3.1", "known_error": "In our tests on 28 metals, its plasma frequencies missed the measured ones by 13% in the median and were mostly too high, most of all in the magnets Fe and FeSn, at 1.7 and 2.6 times the measured."}, "notes": ["BoltzTraP2 interpolated the bands from 4876 irreducible k-points. The sums over the Fermi surface are at 300 K, without spin–orbit coupling. The plasma frequency is Drude's, unscreened. All electrons are taken to have one mean free path λ, which isn't calculated. Correlations that make electrons heavier are left out.", "These are the figures of the magnetic order that is given, and can change much with that order.", "The remaining notes are on the crystal's structure and ground state.", "r²SCAN puts the magnetic metals Cr, Fe and Co too low in energy beside many of their compounds, so one that has been made can seem unstable, most of all where that element is among its competing phases.", "r²SCAN can give a metal moments that are too large, or that the real one lacks, and can choose the wrong order."], "values": {"plasma_frequency_eV": 5.53, "rms_fermi_velocity_1e5_m_per_s": 6.0, "resistivity_times_mean_free_path_1e-16_ohm_m2": 10.1, "lowest_plasma_frequency_eV": 3.64, "highest_plasma_frequency_eV": 6.26, "resistivity_times_mean_free_path_along_best_axis_1e-16_ohm_m2": 7.92, "resistivity_times_mean_free_path_along_worst_axis_1e-16_ohm_m2": 23.3}, "structure": {"cell": {"a": 2.86, "c": 11.409}, "sites": [["Co", "1a", 0, 0, 0], ["Ni", "1b", 0, 0, 0.5], ["Ni", "2g", 0, 0, 0.2482], ["Al", "2h", 0.5, 0.5, 0.1216], ["Al", "2h", 0.5, 0.5, 0.3744]], "relaxed_in": "r²SCAN", "starting_structure": "a calculated one from the Alexandria database"}, "ground_state": {"method": "r²SCAN", "program": "dft", "energy_above_hull_meV_per_atom": 6, "magnetic_order": "antiferromagnetic"}, "notes_on_the_results": {"notes": ["The plasma frequency is 6.26 eV in the ab plane and 3.64 along c, with a root mean square of 5.53. On their own k-mesh, these sums have 0.38 states per eV and atom at the Fermi level.", "The resistivity times λ is 7.92 × 10⁻¹⁶ Ω m² in the ab plane and 23.3 along c, with a harmonic mean of 10.1."]}, "run_times": {"this_property": ["r²SCAN single point with band energies, 27 runs (16 atoms, 576 k-points, spin-polarised): from 19 s (bands at 64 k-points) to 50 s (bands at 320 k-points) on 16 vCPUs (AMD EPYC), summing to 16 min.", "BoltzTraP2, band interpolation and Boltzmann transport, 5 runs (16 atoms, 22 bands): from 14 s (64 irreducible k-points) to 41 s (1,932 irreducible k-points) on 4 vCPUs (Intel Xeon), summing to 1.8 min.", "BoltzTraP2, band interpolation and Boltzmann transport (16 atoms, 22 bands, 4,876 irreducible k-points): 2.5 min on 32 vCPUs (Intel Xeon).", "Together these used 5.8 vCPU-hours."]}}